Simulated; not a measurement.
{"film": "Mo5Si3", "face": "Mo₅Si₃(110)", "precursor": "MoO2Br2", "co_reactants": ["SiHCl3", "H2"], "about": "A calculated cycle of thermal atomic layer deposition (ALD), in growth on one face of the film itself, so it says nothing of nucleation on another material. Its values are calculated, and use a measurement only where they say so. The precursor and the process may never have been tried, and volatility wasn't calculated. * marks an adsorbed species, (g) a gas and (s) a solid. Formulas show which atoms are joined, and no multiple bonds.", "caveat": "In rev-vdW-DF2's tests of this slab with Cl, CO and an adatom, a finer k-mesh than the energies' moved an energy of adsorption by up to 0.01 eV (0.7%), a wider cell (where the site was the same) by 0.010 eV (0.5%), and more held layers by 0.11 eV (5.8%), where the percentages are of those energies' mean size.", "series": ["Thermal ALD on Mo₅Si₃(110) with SiHCl3 and then H2, in which the metal's precursor changes", "Thermal ALD on Mo₅Si₃(110) from MoO2Br2, in which the co-reactant changes", "Thermal ALD from MoO2Br2 and SiHCl3 and then H2, in which the film or its face changes"], "conditions": "MoO2Br2 at 10 Pa for 2 s, then SiHCl3 at 100 Pa for 10 s, then H2 at 100 Pa for 10 s, each followed by 5 s in vacuum.", "method": {"slab": "The slab was cut from the crystal at rev-vdW-DF2's lattice (a = 9.661, c = 4.905 Å), and is 6.8 Å thick, with its lowest 39% of atoms held and Si outermost. In rev-vdW-DF2 it had the lowest surface energy of 18 endings of 3 low-index faces that aren't polar, each in its smallest cell, at chemical potentials midway between those of the film's equilibria with its two neighbouring solids.", "dft": "Plane-wave PAW DFT in our DFT code. Each adsorbed fragment and each step was calculated alone on a slab about 11 to 14 Å wide. Learned potentials proposed poses and paths, and rev-vdW-DF2 gave the structures and the adsorbates' harmonic vibrations. r²SCAN+rVV10, optB88-vdW and RPBE are single points on those. optB88-vdW is close kin to rev-vdW-DF2, so their agreement shows little. RPBE has no dispersion, and can leave a molecule unbound on those structures, which acts as a false barrier to its landing, so its kinetics means little for bulky precursors.", "network": "The steps were listed by rule: the loss of each ligand, the scissions of small fragments, chosen transfers of H and of ligands, and the ways to volatile products. A step outside that list may be faster. A metal complex or silane that any of our cycles doses is taken only in the pose in which it lands, even where a step makes it on the face. Some have a form that is lower by 0.2 to about 2 eV, so such a step can be far too slow.", "rates": "Harmonic transition-state theory, on the adsorbates' own modes less a saddle's lowest, with those under 50 cm⁻¹ raised to that, and ideal gases with their full entropy. There's no tunnelling, and equivalent paths count once. Diffusion and a molecule's landing in its adsorbed state are assumed to have no barrier. An atom joins or leaves a solid, with no barrier, as a bare adatom. On a flat face a lone one usually lies well above the solid, so the last ligand may leave more easily at a real step or island. A metal atom can also do so with one of the face's O, as at a kink, and in a further run with one halogen. Either can give etching, which may or may not be real. Where DFT's layers of a compound film's own elements, or of Al or Zn, gather into islands, atoms also pass straight between those and the solids, which can speed etching as well as growth, though a step's values are a lone adatom's. Other atoms first have to leave theirs.", "simulation": "Our own mean-field rate equations, with 15 sites a nm² and nothing fitted to measurements, ran from the clean face for up to 100 cycles. Residues can go on building up for thousands, so even a growth that isn't marked as still changing may later fall, or stop. By-products never return, one with a metal, Si or B but no C or H leaves no faster than its vapour pressure in that functional allows (where it isn't also a reactant, and the calculated solids and 100 Pa of O2 can make it up; RPBE's is often many powers of ten above the others', and can give false etching), and the face keeps its structure. In a cycle, residues stay on top and block the face, and a solid that their chemical potentials favour is only noted. The precursor was also run by itself, on the steps that all its cycles on this face share, and once more with its metal's carbides, nitrides, oxides and phosphides free to grow and one atomic layer of the film within reach. Any carbon of its own can also become graphite, with no barrier, in a third such run, and in no other. In those three its own O, and its N except on a nitride, are crowded as its other fragments are. No other solid has a surface of its own, so the model can miss the growth of an oxide that ends a real window. The cycles ended sooner only where they repeated exactly, or were very slow to integrate. Any others are marked as still changing if their deposit varied by over 5% plus 0.005 atoms a nm² in the last 30, unless they swing. A swing's mean can depend on the time steps. The metal and each calculated compound of the film's two elements can grow, with no barrier to nucleation or to mixing, though a bare metal atom reaches a compound only through its pure solid, and one atomic layer of the earlier film can react in each cycle, or in the whole of a reactant's run by itself. Many windows rest on that depth. Si or B that nothing takes up stays adsorbed, so its dose limits itself by assumption. Bare foreign adatoms that are under 1e-20 a site name no solid, unless the face also holds islands of them, or bare carbon chains.", "crowding": "A fragment's binding weakens as in DFT's layers of it, or of one with the same two or more atoms other than H, and steeply beyond the densest, which a small cell can make too sharp for a large ligand. Any other, and NH3, is raised by the layer's spreading pressure times its van der Waals footprint, and if it's volatile by at most its binding. Any attraction in DFT's layers is left out, unless single atoms gather into islands. A gas with a calculated vapour pressure counts as volatile above 1e-4 Pa, a sharp switch that can itself start or stop the growth. Only this cycle's own layers lend their curves, so another cycle on this face may crowd the same fragment differently. A molecule that may lie on top of the layer takes almost no room, so one that evaporates slowly can pile up past a layer. A metal complex's saddle is raised as its reactants are, and any other by the mean of its two sides. There are no hydrogen bonds between unlike species, so NH3 and H2O are hindered too much. In 5678 of our rev-vdW-DF2 calculations of a fragment or a saddle in a layer of another, made after this rule was chosen, the mean rise was 0.52 eV, and 0.80 eV by this rule, whose mean error was 0.50 eV (77% of the rises' mean size). 40% of those layers were of O, CO, Cl or F, and 75% on pure metals. A full layer can jam, since a step's products need their whole size in it, which can give a false lack of growth. Growth can be very sensitive to those sizes: making one residue 7% smaller cut one cycle's a hundredfold, and giving fragments that differ only in H their own sizes, in place of one, moved some onsets by over 200 K, in several functionals alike. The model also assumes that H crowds only H, that bare metal atoms crowd only each other, that a co-reactant's own O, N, halogen, Si, B, Al or Zn species crowd only each other (but for O beside a halide or oxide precursor), and that all the rest crowd each other. In DFT's layers those groups do crowd each other. The assumption stands in for a real layer's defects and for reactions on top of it, so the groups' amounts can add up to more than a real face holds. One further run has a single group."}, "checks_against_measurements": ["This model missed our pass mark against published processes (70% of each outcome right, and temperatures within 50 K, better than guessing their median and 75% in order). So did an earlier version, whose cases guided its changes. It ran at its own doses, on flat faces, and is fitted to no case, but wasn't built blind to any. Growth counted, self-limited or not, at any temperature that the paper tried, unless one foreign solid stayed favoured. The figures are rev-vdW-DF2's. Its new cases are too few for a pass. Of 6 processes that grew the metal, it grew it in 3, but all of those are just old cases with one more dose. In 6 that grew an oxide or a nitride, it grew no metal, but nothing else either. For 7 precursors, its temperatures of decomposition were a mean 219 K from the published ones (42% of the absolute temperature; +162 K with its sign), or 120 K (23%; +40 K) if their carbon can become graphite, against 85 K for guessing their median. Many of the published ones are only upper bounds, and one is disputed. On the old cases, which are no test of the changes, it grew the metal in 19 of the 24 that did (RPBE in 4, and rev-vdW-DF2 in 2 if every adsorbate crowds every other), and wrongly in 3 of the 11 that didn't. It was off by 78 K (16%; +58 K) in 18 lowest reported temperatures of growth, against 47 K for guessing, and by 267 K (50%; +255 K) in 8 of decomposition, or 126 K (24%; +37 K) with graphite, against 86 K. Temperatures outside 50 to 650 °C count as those ends, and without graphite 9 of the 15 precursors didn't decompose below 650 °C. Most of the processes that grew the metal burn the ligands of Ru, Rh or Ir, and none confirms the model's growth from a chloride, or of a silicide or an aluminide.", "The model also missed our pass mark on published processes for Co, Cu, Ni, Pt, W and four nitrides, with no silicide or aluminide among them. They were listed beforehand, but the model was then changed after runs on closely related cycles, and a few weren't calculated. In rev-vdW-DF2 it grew the metal in 13 of 15 that did (7 if every adsorbate crowds every other, and 4 in RPBE), though two of those were only a Cu precursor's own decomposition. The count stayed at 13 until more of nitrogen's steps were added, which made it 14, but that came after these results had been seen, so the gain is no test. It grew the metal in just 2 of 12 more that had been set aside as poorer tests. It grew a conducting nitride in 2 of 10 that did, and only from 450 °C. Of 28 that gave an oxide, another nitride or nothing, it wrongly grew the conductor in 11 (4 with that crowding), and nothing in 14. With O₂ or O₃ as the only co-reactant, all 12 processes of Co, Cu, Ni and W really gave oxides, but it gave the metal in 7. It was off by a mean 122 K (23% of the absolute temperature; +89 K with its sign) in 11 lowest reported temperatures of growth, most of all on the nitrides, against 79 K for guessing their median. In 11 temperatures of decomposition, many only bounds and none on Cu or Ni, it was off by 264 K (51%; +264 K), or 135 K (26%; +84 K) with graphite, against 66 K. Those figures count as 650 °C the 2 that didn't grow below that, and the 7 that didn't decompose (1 with graphite).", "Against the tabulated enthalpies of 26 whole reactions of 12 precursors (halides, carbonyls and RuO₄), for each molecule of precursor, the mean absolute error was 1.57 eV (47% of the mean size) in rev-vdW-DF2, 1.59 (47%) in r²SCAN+rVV10, 1.94 (57%) in optB88-vdW and 1.76 (52%) in RPBE. Every one was too far uphill in every method, so the methods' spread doesn't show this error. VASP repeated three of them in all but RPBE, and was a further 0.05 to 0.36 eV uphill (2% to 13% of the error). In rev-vdW-DF2, 93 differences between them of over 0.3 eV (5.1 on average) were 15% off, and 95% had the right sign. So rev-vdW-DF2 missed our pass mark (0.5 eV and 15%). For 3 that burn two precursors' ligands, the mean absolute error was 5.53 eV (8.9% of the mean size) in rev-vdW-DF2, 4.46 (7.1%) in r²SCAN+rVV10, 5.67 (9.1%) in optB88-vdW and 4.88 (7.8%) in RPBE. So rev-vdW-DF2 missed our pass mark (the same).", "Against 15 barriers of small molecules on Ru, Rh, Ir and NiAl, derived from measurements (three are those of functionals that match molecular beams, one of them RPBE), the mean absolute error was 0.41 eV (46% of the mean size) in rev-vdW-DF2, 0.50 (55%) in r²SCAN+rVV10, 0.35 (39%) in optB88-vdW and 0.16 (18%) in RPBE. On average rev-vdW-DF2 put the 7 from the gas 0.56 eV (77%) too low, the 5 splittings on the surface 0.29 eV (31%) too low and the 3 recombinations 0.28 eV (22%) too high. In rev-vdW-DF2, 29 differences between them of over 0.2 eV (0.87 on average) were 58% off, and 86% had the right sign. So rev-vdW-DF2 missed our pass mark (0.2 eV and 25%, with differences under 50% off and 85% right in sign). RPBE met it. Trends between faces are barely tested. No measured case had a halogen, a precursor or a large ligand, or was on Mo or a silicide.", "Against 9 binding energies of H, O and small molecules on Ru, Rh and Ir, derived from measurements, the mean absolute error was 0.33 eV (29% of the mean size) in rev-vdW-DF2, 0.49 (43%) in r²SCAN+rVV10, 0.33 (29%) in optB88-vdW and 0.29 (25%) in RPBE. In rev-vdW-DF2, all of them were too strong. RPBE's error is mostly that of NH₃ and two alkanes, which it binds too weakly or not at all. In rev-vdW-DF2, 7 differences between them of over 0.2 eV (0.61 on average) were 25% off, and 100% had the right sign. So rev-vdW-DF2 missed our pass mark (0.2 eV and 25%, with differences under 50% off and 85% right in sign). Trends between faces are barely tested. No measured case had a halogen, a precursor or a large ligand, or was on Mo or a compound."], "this_network": {"fragments": 77, "steps": {"with a saddle": 111, "with no saddle on their lowest proposed path": 7, "with an estimated top": 7, "dropped, since a fragment of theirs falls apart by itself": 2}, "layers": 10}, "how_steps_are_given": "Each functional's list is the reaction energy and the barrier (electronic, in eV), and log10 of the rate constant per second at 200, 300 and 400 °C. All are for the bare face, and count from reactants that lie apart, so crowding changes them. A rate is the constant times each reactant's coverage, and a landing's is for one site at its dose's pressure. The bonds and the prefactor are rev-vdW-DF2's, and the prefactor goes with the electronic barrier at 300 °C. The lists of fastest steps rank only scissions, chosen transfers and desorption, and not additions or most other reverse steps, which may be faster.", "cycle": {"simulation": "rev-vdW-DF2's at 400 °C", "outcome": "no growth of Mo5Si3, with solid SiO2 favoured", "route": "A closed route for one unit of film, which doesn't run at any useful rate. It's pieced together from the commonest steps in any of that simulation's cycles, with a preference for taking up a co-reactant and for ordinary by-products.", "net": {"reaction": "5 MoO2Br2(g) + 8 SiHCl3(g) + 18 H2(g) → Mo5Si3(s) + 5 SiBr2(g) + 24 HCl(g) + 10 H2O(g)", "electronic energy, and free energy at 200, 300 and 400 °C with each gas at 1 bar, in eV": {"rev-vdW-DF2": [17.76, 12.73, 11.37, 10.06], "r²SCAN+rVV10": [19.06, 14.03, 12.67, 11.36], "optB88-vdW": [20.49, 15.47, 14.11, 12.79], "RPBE": [17.76, 12.74, 11.38, 10.06]}, "agreement": "The functionals agree on the sign at 300 °C, where they differ by up to 2.74 eV, or 22% of its mean size.", "by_other_methods": {"about": "Enthalpy at 298 K, partly from measurement. The gases and the solid's free atoms are in each method, in Gaussians, with rev-vdW-DF2's vibrations. The atoms condense by their elements' measured enthalpies of sublimation (CRC Handbook, 2000), and a compound forms from its elements in rev-vdW-DF2. It has no spin–orbit coupling, whose lowering of a heavy atom would put deposition further downhill. No rate or simulation uses it. Against the tabulated enthalpies of 12 reductions of gaseous halides and oxides by H₂, the mean absolute error was 0.46 eV (20% of the mean size) in ωB97M-V, 0.55 (23%) in ωB97M(2) and 0.35 (15%) in CCSD(T). So ωB97M-V missed our pass mark (0.5 eV and 15%). On the 26 reactions by which the slabs' methods were checked, the mean absolute error was 0.72 eV (21% of the mean size) in ωB97M-V, 0.85 (25%) in ωB97M(2) and 0.32 (9.4%) in CCSD(T). On the 3 that burn ligands, the mean absolute error was 1.68 eV (2.7% of the mean size) in ωB97M-V, 1.68 (2.7%) in ωB97M(2) and 0.32 (2.1%) in CCSD(T) (on the 1 that gave a value). No scored case had Rh or Ir.", "enthalpy_at_25_°C_eV": {"CCSD(T)": 12.63, "ωB97M-V": 9.92, "ωB97M(2)": 15.22}}}, "doses": [{"dose": "MoO2Br2", "sum": "5 Mo5Si3(s) + 5 MoO2Br2(g) → 10 Mo3Si(s) + 5 SiBr2(g) + 10 O*", "steps": [{"step": "MoO2Br2(g) → MoO2Br2*", "times": "5", "rev-vdW-DF2": [-2.96, 0.0, 3.7, 3.6, 3.6], "r²SCAN+rVV10": [-3.33, 0.0, 3.7, 3.6, 3.6], "optB88-vdW": [-2.85, 0.0, 3.7, 3.6, 3.6], "RPBE": [-0.96, 0.0, 3.7, 3.6, 3.6]}, {"step": "MoO2Br2* → MoO2Br* + Br*, with no saddle by assumption", "times": "5", "note": "Many starts of MoO2Br2* fell apart as they relaxed on the learned potential PET-MAD, so the simulation lets it split and rejoin with no saddle, beside any path that has one. DFT didn't test that.", "reaction_energy_eV": {"rev-vdW-DF2": -0.78, "r²SCAN+rVV10": -0.75, "optB88-vdW": -0.81, "RPBE": -0.83}}, {"step": "MoO2Br* → MoO2* + Br*", "times": "5", "note": "Its lowest proposed path only rose, with no saddle, so the barrier is a lower bound for that path.", "rev-vdW-DF2": [0.05, 0.4, 8.8, 9.6, 10.1], "r²SCAN+rVV10": [0.11, 0.46, 8.2, 9.0, 9.6], "optB88-vdW": [0.01, 0.35, 9.3, 10.0, 10.5], "RPBE": [-0.24, 0.04, 12.6, 12.7, 12.8], "log10_prefactor": 13.0}, {"step": "MoO2* → MoO* + O*", "times": "5", "rev-vdW-DF2": [-0.22, 0.32, 9.1, 9.7, 10.2], "r²SCAN+rVV10": [-0.25, 0.36, 8.7, 9.4, 9.9], "optB88-vdW": [-0.22, 0.32, 9.2, 9.8, 10.2], "RPBE": [-0.27, 0.22, 10.2, 10.6, 10.9], "bonds_at_the_saddle": "Mo–O 3.18 Å", "log10_prefactor": 12.6}, {"step": "MoO* → Mo(s) + O*, as at a kink, with no saddle by assumption", "times": "5", "reaction_energy_eV": {"rev-vdW-DF2": -1.42, "r²SCAN+rVV10": -1.5, "optB88-vdW": -1.4, "RPBE": -0.92}}, {"step": "3/4 Mo5Si3(s) → 5/4 Mo3Si(s) + Si*", "times": "20/3", "reaction_energy_eV": {"rev-vdW-DF2": 0.93, "r²SCAN+rVV10": 1.01, "optB88-vdW": 0.9, "RPBE": 0.94}}, {"step": "3 Mo(s) + Si* → Mo3Si(s)", "times": "5/3", "reaction_energy_eV": {"rev-vdW-DF2": -1.43, "r²SCAN+rVV10": -1.61, "optB88-vdW": -1.33, "RPBE": -1.43}}, {"step": "Br* + Si* → SiBr*", "times": "5", "rev-vdW-DF2": [0.26, 1.01, 2.1, 3.9, 5.3], "r²SCAN+rVV10": [0.26, 1.18, 0.2, 2.4, 4.0], "optB88-vdW": [0.2, 0.95, 2.7, 4.5, 5.7], "RPBE": [0.1, 1.1, 1.1, 3.1, 4.6], "bonds_at_the_saddle": "Si–Br 2.64 Å", "log10_prefactor": 12.8}, {"step": "SiBr* + Br* → SiBr2*", "times": "5", "rev-vdW-DF2": [0.48, 1.05, 1.7, 3.6, 5.0], "r²SCAN+rVV10": [0.52, 1.16, 0.5, 2.6, 4.1], "optB88-vdW": [0.44, 1.04, 1.8, 3.7, 5.1], "RPBE": [0.39, 1.02, 2.0, 3.9, 5.2], "bonds_at_the_saddle": "Br–Si 2.74 Å", "log10_prefactor": 12.9}, {"step": "SiBr2* → SiBr2(g)", "times": "5", "rev-vdW-DF2": [2.64, 2.64, -10.1, -5.4, -2.1], "r²SCAN+rVV10": [2.96, 2.96, -13.5, -8.2, -4.5], "optB88-vdW": [2.63, 2.63, -10.0, -5.3, -2.0], "RPBE": [1.8, 1.8, -1.2, 2.0, 4.2], "log10_prefactor": 17.8}]}, {"dose": "SiHCl3", "sum": "10 Mo3Si(s) + 8 SiHCl3(g) → 6 Mo5Si3(s) + 4 H2(g) + 24 Cl*", "steps": [{"step": "SiHCl3(g) → SiHCl3*", "times": "8", "rev-vdW-DF2": [-0.38, 0.0, 4.8, 4.8, 4.8], "r²SCAN+rVV10": [-0.41, 0.0, 4.8, 4.8, 4.8], "optB88-vdW": [-0.47, 0.0, 4.8, 4.8, 4.8], "RPBE": [0.36, 0.36, -2.3, -1.4, -0.7]}, {"step": "SiHCl3* → SiCl3* + H*", "times": "8", "rev-vdW-DF2": [-1.29, 0.08, 11.5, 11.7, 11.7], "r²SCAN+rVV10": [-1.29, 0.06, 11.7, 11.8, 11.8], "optB88-vdW": [-1.19, 0.11, 11.2, 11.4, 11.5], "RPBE": [-0.89, 0.22, 10.0, 10.4, 10.6], "bonds_at_the_saddle": "Si–H 1.55 Å", "log10_prefactor": 12.3}, {"step": "SiCl3* → SiCl2* + Cl*", "times": "8", "rev-vdW-DF2": [-0.82, 0.31, 9.6, 10.2, 10.6], "r²SCAN+rVV10": [-0.86, 0.33, 9.4, 10.0, 10.5], "optB88-vdW": [-0.83, 0.32, 9.5, 10.1, 10.5], "RPBE": [-0.8, 0.19, 10.9, 11.2, 11.5], "bonds_at_the_saddle": "Si–Cl 2.43 Å", "log10_prefactor": 12.9}, {"step": "SiCl2* → SiCl* + Cl*", "times": "8", "rev-vdW-DF2": [-0.33, 0.77, 4.4, 5.8, 6.8], "r²SCAN+rVV10": [-0.36, 0.87, 3.3, 4.9, 6.1], "optB88-vdW": [-0.3, 0.8, 4.1, 5.6, 6.6], "RPBE": [-0.22, 0.88, 3.2, 4.8, 6.0], "bonds_at_the_saddle": "Si–Cl 3.04 Å", "log10_prefactor": 12.6}, {"step": "SiCl* → Cl* + Si*", "times": "8", "rev-vdW-DF2": [-0.14, 0.93, 2.8, 4.6, 5.8], "r²SCAN+rVV10": [-0.13, 1.09, 1.2, 3.2, 4.6], "optB88-vdW": [-0.09, 0.94, 2.7, 4.5, 5.7], "RPBE": [0.01, 0.93, 2.9, 4.6, 5.8], "bonds_at_the_saddle": "Si–Cl 2.17 Å", "log10_prefactor": 12.8}, {"step": "5/4 Mo3Si(s) + Si* → 3/4 Mo5Si3(s)", "times": "8", "reaction_energy_eV": {"rev-vdW-DF2": -0.93, "r²SCAN+rVV10": -1.01, "optB88-vdW": -0.9, "RPBE": -0.94}}, {"step": "2 H* → H2*", "times": "4", "note": "Its top is the highest of several saddles.", "rev-vdW-DF2": [1.01, 1.18, 2.1, 4.3, 6.0], "r²SCAN+rVV10": [1.17, 1.29, 0.9, 3.4, 5.2], "optB88-vdW": [0.96, 1.14, 2.5, 4.7, 6.3], "RPBE": [0.86, 1.11, 2.8, 5.0, 6.5], "bonds_at_the_saddle": "H–H 0.76 Å", "log10_prefactor": 14.8}, {"step": "H2* → H2(g)", "times": "4", "rev-vdW-DF2": [0.06, 0.06, 11.4, 11.4, 11.3], "r²SCAN+rVV10": [0.05, 0.05, 11.5, 11.4, 11.4], "optB88-vdW": [0.07, 0.07, 11.3, 11.2, 11.2], "RPBE": [-0.01, 0.0, 12.2, 12.0, 11.8], "log10_prefactor": 11.9}]}, {"dose": "H2", "sum": "22 H2(g) + 24 Cl* + 10 O* → 24 HCl(g) + 10 H2O(g)", "steps": [{"step": "H2(g) → H2*", "times": "22", "rev-vdW-DF2": [-0.06, 0.0, 5.8, 5.7, 5.7], "r²SCAN+rVV10": [-0.05, 0.0, 5.8, 5.7, 5.7], "optB88-vdW": [-0.07, 0.0, 5.8, 5.7, 5.7], "RPBE": [0.01, 0.01, 5.8, 5.7, 5.7]}, {"step": "H2* → 2 H*", "times": "22", "note": "Its top is the highest of several saddles.", "rev-vdW-DF2": [-1.01, 0.17, 9.3, 9.6, 9.8], "r²SCAN+rVV10": [-1.17, 0.12, 9.8, 10.1, 10.2], "optB88-vdW": [-0.96, 0.18, 9.2, 9.5, 9.8], "RPBE": [-0.86, 0.25, 8.5, 8.9, 9.2], "bonds_at_the_saddle": "H–H 0.76 Å", "log10_prefactor": 11.1}, {"step": "Cl* + H* → HCl*", "times": "24", "rev-vdW-DF2": [1.91, 1.99, -6.9, -3.3, -0.7], "r²SCAN+rVV10": [2.05, 2.12, -8.4, -4.5, -1.8], "optB88-vdW": [1.91, 2.0, -7.1, -3.5, -0.9], "RPBE": [1.59, 1.82, -5.1, -1.8, 0.5], "bonds_at_the_saddle": "Cl–H 1.41 Å", "log10_prefactor": 14.2}, {"step": "HCl* → HCl(g)", "times": "24", "rev-vdW-DF2": [0.24, 0.24, 11.7, 12.0, 12.2], "r²SCAN+rVV10": [0.24, 0.24, 11.7, 12.0, 12.2], "optB88-vdW": [0.28, 0.28, 11.3, 11.7, 11.9], "RPBE": [-0.02, 0.0, 13.0, 13.1, 13.1], "log10_prefactor": 14.1}, {"step": "H* + O* → OH*", "times": "20", "rev-vdW-DF2": [0.72, 1.67, -4.2, -1.1, 1.0], "r²SCAN+rVV10": [0.75, 1.8, -5.5, -2.3, 0.1], "optB88-vdW": [0.72, 1.7, -4.5, -1.4, 0.8], "RPBE": [0.58, 1.67, -4.1, -1.1, 1.0], "bonds_at_the_saddle": "O–H 1.36 Å", "log10_prefactor": 13.6}, {"step": "2 OH* → H2O* + O*", "times": "10", "rev-vdW-DF2": [0.36, 0.79, 5.6, 6.8, 7.7], "r²SCAN+rVV10": [0.39, 0.87, 4.7, 6.1, 7.1], "optB88-vdW": [0.4, 0.86, 4.8, 6.2, 7.2], "RPBE": [0.38, 0.88, 4.6, 6.1, 7.0], "bonds_at_the_saddle": "O–H 1.22 Å, H–O 1.26 Å", "log10_prefactor": 13.8}, {"step": "H2O* → H2O(g)", "times": "10", "rev-vdW-DF2": [0.46, 0.46, 11.1, 11.7, 12.2], "r²SCAN+rVV10": [0.55, 0.55, 10.1, 10.9, 11.5], "optB88-vdW": [0.47, 0.47, 11.0, 11.7, 12.1], "RPBE": [0.05, 0.05, 13.0, 13.1, 13.1], "log10_prefactor": 15.8}]}]}, "competing_reactions": {"fastest_steps_of_each_reactant_and_ligand": {"MoO2Br2*": [{"step": "MoO2Br2* → MoO2Br* + Br*, with no saddle by assumption", "values": "as above"}, {"step": "MoO2Br2* → MoOBr2* + O*", "rev-vdW-DF2": [-1.03, 0.4, 9.0, 9.7, 10.2], "r²SCAN+rVV10": [-1.1, 0.45, 8.5, 9.3, 9.9], "optB88-vdW": [-1.04, 0.39, 9.1, 9.8, 10.3], "RPBE": [-1.03, 0.4, 9.0, 9.7, 10.3], "bonds_at_the_saddle": "Mo–O 2.38 Å", "log10_prefactor": 13.2}, {"step": "MoO2Br2* → MoO2Br* + Br*", "rev-vdW-DF2": [-0.78, 0.52, 8.1, 9.0, 9.7], "r²SCAN+rVV10": [-0.75, 0.62, 7.1, 8.2, 9.0], "optB88-vdW": [-0.81, 0.42, 9.2, 10.0, 10.5], "RPBE": [-0.83, 0.14, 12.1, 12.4, 12.5], "bonds_at_the_saddle": "Mo–Br 3.34 Å", "log10_prefactor": 13.6}, {"step": "MoO2Br2* → MoO2Br2(g)", "rev-vdW-DF2": [2.96, 2.96, -11.6, -6.2, -2.5], "r²SCAN+rVV10": [3.33, 3.33, -15.6, -9.6, -5.4], "optB88-vdW": [2.85, 2.85, -10.4, -5.3, -1.7], "RPBE": [0.96, 0.96, 9.7, 11.3, 12.4], "log10_prefactor": 19.7}], "SiHCl3*": [{"step": "SiHCl3* → SiHCl3(g)", "rev-vdW-DF2": [0.38, 0.38, 12.2, 12.8, 13.1], "r²SCAN+rVV10": [0.41, 0.41, 12.0, 12.6, 12.9], "optB88-vdW": [0.47, 0.47, 11.3, 12.0, 12.5], "RPBE": [-0.36, 0.0, 13.0, 13.1, 13.1], "log10_prefactor": 16.1}, {"step": "SiHCl3* → SiCl3* + H*", "values": "as above"}, {"step": "SiHCl3* → SiHCl2* + Cl*", "rev-vdW-DF2": [-2.0, 0.32, 8.6, 9.2, 9.6], "r²SCAN+rVV10": [-2.05, 0.39, 7.9, 8.6, 9.1], "optB88-vdW": [-1.91, 0.4, 7.8, 8.5, 9.0], "RPBE": [-1.6, 0.69, 4.7, 5.9, 6.8], "bonds_at_the_saddle": "Si–Cl 2.28 Å", "log10_prefactor": 12.0}], "H2*": [{"step": "H2* → H2(g)", "values": "as above"}, {"step": "H2* → 2 H*", "values": "as above"}, {"step": "H2* + O* → OH* + H*", "note": "Its top is the highest of several saddles.", "rev-vdW-DF2": [-0.3, 0.9, 0.1, 1.7, 2.8], "r²SCAN+rVV10": [-0.42, 0.84, 0.8, 2.2, 3.2], "optB88-vdW": [-0.24, 0.99, -0.8, 0.9, 2.1], "RPBE": [-0.28, 1.06, -1.6, 0.3, 1.6], "bonds_at_the_saddle": "H–H 1.13 Å, H–O 1.17 Å", "log10_prefactor": 9.6}]}, "the_precursor_alone": {"about": "One dose and purge of the precursor on the clean face at 400 °C, in rev-vdW-DF2's simulation.", "gases_given_off_less_taken_up_per_nm2": {"MoO2Br2(g)": -15, "MoOBr3(g)": 9.3, "MoBr4(g)": 0.051, "SiBr2(g)": 0.049, "MoOBr2(g)": 0.0085}, "left_on_each_nm2": {"O*": 20, "SiBr2*": 0.5}, "one_of_its_routes": "1/12 Mo5Si3(s) + MoO2Br2(g) → 1/4 Mo3Si(s) + 2/3 MoOBr3(g) + 4/3 O*", "steps": [{"step": "MoO2Br2(g) → MoO2Br2*", "values": "as above"}, {"step": "MoO2Br2* → MoOBr2* + O*", "times": "2/3", "values": "as above"}, {"step": "MoO2Br2* → MoO2Br* + Br*, with no saddle by assumption", "times": "1/3", "values": "as above"}, {"step": "MoO2Br* → MoO2* + Br*", "times": "1/3", "values": "as above"}, {"step": "MoOBr2* + Br* → MoOBr3*", "times": "2/3", "rev-vdW-DF2": [0.88, 1.13, 0.8, 2.8, 4.3], "r²SCAN+rVV10": [0.96, 1.21, -0.1, 2.2, 3.8], "optB88-vdW": [0.85, 1.09, 1.2, 3.2, 4.6], "RPBE": [0.72, 0.94, 2.8, 4.5, 5.7], "bonds_at_the_saddle": "Mo–Br 3.46 Å", "log10_prefactor": 12.8}, {"step": "MoOBr3* → MoOBr3(g)", "times": "2/3", "rev-vdW-DF2": [3.66, 3.66, -18.3, -11.7, -7.1], "r²SCAN+rVV10": [3.82, 3.82, -20.0, -13.1, -8.3], "optB88-vdW": [3.55, 3.55, -17.1, -10.7, -6.2], "RPBE": [1.78, 1.78, 1.7, 4.8, 7.0], "log10_prefactor": 20.5}, {"step": "MoO2* → MoO* + O*", "times": "1/3", "values": "as above"}, {"step": "MoO* → Mo(s) + O*, as at a kink, with no saddle by assumption", "times": "1/3", "values": "as above"}, {"step": "3/4 Mo5Si3(s) → 5/4 Mo3Si(s) + Si*", "times": "1/5", "values": "as above"}, {"step": "5/3 Mo(s) + Si* → 1/3 Mo5Si3(s)", "times": "1/5", "reaction_energy_eV": {"rev-vdW-DF2": -1.21, "r²SCAN+rVV10": -1.34, "optB88-vdW": -1.14, "RPBE": -1.21}}]}, "by_thermodynamics": {"about": "Each reactant's most favourable overall reaction by itself or with the film, whatever its rate, among the calculated solids and this network's gases, by rev-vdW-DF2's free energy at 300 °C.", "MoO2Br2": {"reaction": "11/8 Mo5Si3(s) + MoO2Br2(g) → 21/8 Mo3Si(s) + SiO2(s) + 1/2 SiBr4(g)", "electronic energy, and free energy at 200, 300 and 400 °C with each gas at 1 bar, in eV": {"rev-vdW-DF2": [-3.68, -2.92, -2.78, -2.64], "r²SCAN+rVV10": [-4.26, -3.5, -3.36, -3.22], "optB88-vdW": [-3.89, -3.13, -2.99, -2.85], "RPBE": [-2.57, -1.81, -1.67, -1.53]}, "agreement": "The functionals agree on the sign at 300 °C, where they differ by up to 1.69 eV, or 63% of its mean size."}, "SiHCl3": {"reaction": "0.03571 Mo5Si3(s) + SiHCl3(g) → 0.1786 MoSi2(s) + 3/4 SiCl4(g) + 1/2 H2(g)", "electronic energy, and free energy at 200, 300 and 400 °C with each gas at 1 bar, in eV": {"rev-vdW-DF2": [-0.14, -0.2, -0.21, -0.22], "r²SCAN+rVV10": [-0.15, -0.21, -0.22, -0.23], "optB88-vdW": [-0.09, -0.15, -0.16, -0.17], "RPBE": [-0.06, -0.12, -0.13, -0.14]}, "agreement": "The functionals agree on the sign at 300 °C, where they differ by up to 0.09 eV, or 50% of its mean size."}, "H2": "none"}, "decomposition_in_the_gas": {"method": "Single points in Gaussian bases in our DFT code, on PBE0-D3(BJ) structures, for the single steps that a search with the learned potential OrbMol-v2 found likeliest. Saddles have transition-state theory's rates, and bonds that break without one a ceiling, from rejoining at every collision. The rates are for 10 Pa of the vapour in 100 Pa of N2, and are forward ones alone, so less is lost where the products rejoin. Surfaces, chains and routes of several steps aren't counted, and can be far faster. Against 5 measured rates of silanes' and aluminium alkyls' eliminations at high pressure, the rates were off by a mean factor of 18.1 in ωB97M-V, 19.8 in PBE0-D3(BJ) and 86.0 in r²SCAN-D4. As free-energy barriers, in ωB97M-V, 8 differences between them of over 0.2 eV (0.68 on average) were 29% off, and 100% had the right sign. So ωB97M-V missed our pass mark (tenfold, with differences under 50% off and 85% right in sign). No transition metal's rate was checked, nor the slowing at low pressure. These rates aren't in the simulation.", "MoO2Br2": {"fastest_at_400_°C": "MoO2Br2 → MoO2Br + Br", "log10 of a ceiling on the calculated channels' forward rate per second at 200, 300 and 400 °C": {"ωB97M-V": [-20.3, -14.4, -10.3], "PBE0-D3(BJ)": [-22.4, -16.1, -11.7], "r²SCAN-D4": [-24.1, -17.5, -12.9], "ωB97M(2)": [-22.9, -16.5, -12.0], "CCSD(T)": [-22.0, -15.8, -11.5]}}, "SiHCl3": {"fastest_at_400_°C": "SiHCl3 → SiCl2 + HCl", "log10 of the calculated channels' forward rate per second at 200, 300 and 400 °C": {"ωB97M-V": [-18.0, -12.5, -8.6], "PBE0-D3(BJ)": [-16.2, -11.0, -7.4], "r²SCAN-D4": [-15.6, -10.5, -7.0], "ωB97M(2)": [-18.8, -13.1, -9.2], "CCSD(T)": [-18.4, -12.8, -8.9]}}, "H2": {"fastest_at_400_°C": "H2 → 2 H", "log10 of a ceiling on the calculated channels' forward rate per second at 200, 300 and 400 °C": {"ωB97M-V": [-39.8, -31.6, -25.8], "PBE0-D3(BJ)": [-38.0, -30.1, -24.5], "r²SCAN-D4": [-39.4, -31.3, -25.6], "ωB97M(2)": [-39.8, -31.6, -25.8], "CCSD(T)": [-40.2, -31.9, -26.1]}}}}, "simulated_growth": {"about": "Simulated every 25 °C. Growth is the metal's atoms a nm² in the last cycle, and counts from 0.15. It's unlimited, as in chemical vapour deposition, if it's over 30 or if a dose of the precursor by itself still deposits over a quarter as much after 200 to 1,900 s of it, on the shared steps, which lack any traps or routes that this cycle's add. That deposit may then still be changing, by tenfold or more. What one reactant deposits otherwise is named at about that share, and etching is a net loss of the metal. Such rates assume an endless supply of gas. Self-limited growth needn't be saturated, since the cycle may clear the residues that stop a reactant by itself. A window is where growth is self-limited, the metal's share of the deposit is within 9 at.% of the film's, the precursor doesn't go on depositing with its residues, and no foreign solid is named. One is named only if it's favoured at the end of every dose (in unlimited growth, of the precursor's), among the elements and the incomplete set of compounds, nearly all binary, that were calculated. The face also has to hold over one atom a nm² of each of its foreign elements, even if only in whole ligands, so a solid may be favoured within a window too. Of several, the one that gains most for each of its atoms is named, though another may be more stable. All four functionals put every checked deposition from a halide, a carbonyl or RuO4 too far uphill, by about half of its enthalpy's mean size, so a lack of growth, or etching, may be false even where they agree.", "doubt": "MoOBr2 or SiO leaves as fast as its vapour pressure in the model allows at 550 to 650 °C in rev-vdW-DF2; 375 °C in r²SCAN+rVV10; 575 to 650 °C in optB88-vdW; 425 °C in RPBE. That rate is an upper bound, and the pressure can be several powers of ten off, so any etching, onset or end of growth there is unsure. Near or below the simulated amounts of O*, DFT's layers rebuild the face or react, so their saturation is unsure, and a real face may go on reacting.", "rev-vdW-DF2": {"outcomes": {"50 to 475 °C": "no growth of Mo5Si3, with solid SiO2 favoured", "500 to 525 °C": "etching, with solid SiO2 favoured", "550 to 575 °C": "etching, with solid SiO2 favoured; a dose converts or removes nearly all of the main solid within reach, so the amounts may depend on that assumed depth", "600 to 650 °C": "etching; a dose converts or removes nearly all of the main solid within reach, so the amounts may depend on that assumed depth"}, "°C": [100, 150, 200, 250, 300, 350, 400], "Mo in a cycle": [0, 0, 0, 0, 0, 0, 0], "Si in a cycle": [0, 0, 0, 0, 0.028, 0, 0], "Mo from the precursor alone": [0, 0.0092, 0, 0, 0, 0, 0], "still_changing_in_the_last_cycle": "150 °C", "earlier_cycles_that_did_grow_where_the_last_doesn't,_if_ten_or_more": {"175 °C": 13}, "at_400_°C_where_the_cycles_give_no_growth": {"left_on_each_nm2": {"O*": 20, "Cl*": 2.3}}}, "r²SCAN+rVV10": {"outcomes": {"50 to 500 °C": "no growth of Mo5Si3, with solid SiO2 favoured", "525 to 575 °C": "etching, with solid SiO2 favoured", "600 to 625 °C": "etching, with solid SiO2 favoured; a dose converts or removes nearly all of the main solid within reach, so the amounts may depend on that assumed depth", "650 °C": "etching; a dose converts or removes nearly all of the main solid within reach, so the amounts may depend on that assumed depth"}, "°C": [100, 150, 200, 250, 300, 350, 400], "Mo in a cycle": [0, 0, 0, 0, 0, 0, 0], "Si in a cycle": [0, 0, 0, 0, 0.0078, 0, 0], "Mo from the precursor alone": [0, 0, 0, 0, 0, 0, 0], "at_400_°C_where_the_cycles_give_no_growth": {"left_on_each_nm2": {"O*": 20, "Cl*": 2.9}}}, "optB88-vdW": {"outcomes": {"50 to 475 °C": "no growth of Mo5Si3, with solid SiO2 favoured", "500 °C": "etching, with solid SiO2 favoured", "525 to 550 °C": "etching, with solid SiO2 favoured; a dose converts or removes nearly all of the main solid within reach, so the amounts may depend on that assumed depth", "575 to 650 °C": "etching; a dose converts or removes nearly all of the main solid within reach, so the amounts may depend on that assumed depth"}, "°C": [100, 150, 200, 250, 300, 350, 400], "Mo in a cycle": [0, 0, 0, 0, 0, 0, 0], "Si in a cycle": [0, 0, 0, 0, 0, 0, 0], "Mo from the precursor alone": [0, 0.023, 0, 0, 0, 0, 0], "still_changing_in_the_last_cycle": "150 °C", "earlier_cycles_that_did_grow_where_the_last_doesn't,_if_ten_or_more": {"175 °C": 11}, "at_400_°C_where_the_cycles_give_no_growth": {"left_on_each_nm2": {"O*": 20, "Cl*": 2.6}}}, "RPBE": {"outcomes": {"50 to 500 °C": "no growth of Mo5Si3, with solid SiO2 favoured", "525 °C": "etching, with solid SiO2 favoured", "550 to 650 °C": "etching"}, "°C": [100, 150, 200, 250, 300, 350, 400], "Mo in a cycle": [0, 0, 0, 0, 0, 0, 0.0094], "Si in a cycle": [0, 0, 0, 0, 0, 0.024, 0], "Mo from the precursor alone": [0, 0, 0, 0, 0, 0, -0.005], "at_400_°C_where_the_cycles_give_no_growth": {"left_on_each_nm2": {"O*": 8.8, "Cl*": 0.21}}}, "rev-vdW-DF2, if every adsorbate crowds every other": {"50 to 550 °C": "no growth of Mo5Si3, with solid SiO2 favoured", "575 to 600 °C": "no growth of Mo5Si3, with solid MoO2 favoured", "625 to 650 °C": "no growth of Mo5Si3"}, "rev-vdW-DF2, if a metal atom can join or leave the film with one halogen, as at a kink": {"50 to 450 °C": "no growth of Mo5Si3, with solid SiO2 favoured", "475 to 525 °C": "etching, with solid SiO2 favoured", "550 to 575 °C": "etching, with solid SiO2 favoured; a dose converts or removes nearly all of the main solid within reach, so the amounts may depend on that assumed depth", "600 to 650 °C": "etching; a dose converts or removes nearly all of the main solid within reach, so the amounts may depend on that assumed depth"}}, "one_simulated_cycle": {"about": "Cycle 100 of rev-vdW-DF2's simulation at 400 °C, on each nm². Only the largest amounts are given.", "doses": [{"dose": "MoO2Br2", "gases_given_off_less_taken_up": {}, "left_after_its_purge": {"O*": 20, "Cl*": 2.3}, "change_in_solids": {}}, {"dose": "SiHCl3", "gases_given_off_less_taken_up": {"SiHCl3(g)": -3.5, "SiCl2(g)": 3.5, "H2(g)": 1.7, "HCl(g)": 0.14}, "left_after_its_purge": {"O*": 20, "Cl*": 5.6}, "change_in_solids": {"Mo3Si(s)": -0.032}}, {"dose": "H2", "gases_given_off_less_taken_up": {"HCl(g)": 3.3, "H2(g)": -1.7}, "left_after_its_purge": {"O*": 20, "Cl*": 2.3}, "change_in_solids": {"Mo3Si(s)": 0.032}}]}, "simulated_window_up_to_400_°C": {"rev-vdW-DF2": "none", "r²SCAN+rVV10": "none", "optB88-vdW": "none", "RPBE": "none", "agreement": "No functional has one.", "rev-vdW-DF2, if every adsorbate crowds every other": "none", "rev-vdW-DF2, if a metal atom can join or leave the film with one halogen, as at a kink": "none"}}